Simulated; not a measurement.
{"material": "amorphous Si₂₃As₁₇Te₆₀", "family": "selector and phase-change alloys", "design": {"base": "Te", "second": "Si", "second_percent": 23, "third": "As", "third_percent": 17, "fourth": null, "fourth_percent": 0}, "nominal_atomic_percent": {"As": 17.0, "Si": 23.0, "Te": 60.0}, "method": "One cell of this glass, which learned potentials quenched from the melt and DFT then relaxed. One cell's values scatter about the glass's. The melts were cooled under a load, which was chosen to bring six trial glasses near their measured densities. So fast a quench leaves more disorder than a real glass has, and the composition may really crystallise or unmix. VASP then calculated the cells in r²SCAN+rVV10 at one k-point, without spin. A cell counts as relaxed if no force is over 0.15 eV/Å. A learned potential proposes how the ions follow a strain or a field, and directions in which it slides are pinned. That can leave one cell's modulus a fifth too high. The moduli are Voigt's averages, an upper bound. Neighbours are counted within 0.4 Å of the sum of their covalent radii but not across four-membered rings, and their means are over the atoms. The mean bond length averages each kind of bond's median. The formation energy is from the elements' crystals and molecules, whose runs had their own cutoff and k-meshes, with no correction. The electrons' responses are plain r²SCAN's. The spectrum is of independent electrons on a finer mesh, with the empty bands raised by HSE06's shift. Tauc's line is fitted where α is 100,000 to 400,000 per cm. The index is at 1550 nm, from that spectrum alone. The index leaves out the defects' absorption, below the Tauc gap or under 0.25 eV in r²SCAN. A nearly gapless cell's index can be a fifth from the others'.", "check_against_measurements": {"summary": "Against measurements on chalcogenide films and glasses, this method's mean error, and its root-mean-square error in a change, were: density 3% low and 4% (32 cases, and 1 with no value); Young's modulus 14% low and 20% (32 cases); index 7% high and 11% (18 cases); dielectric constant κ 4% high and 24% (8 cases, and 2 with no value); Tauc gap 22% low and 29% (27 cases). Over amorphous materials of all sorts, they were 1% high and 2% for 50 bond lengths, and 1% high and 13% for 53 coordination numbers. Between like materials the Tauc gap did no better than predicting no change. There were too few cases to judge dielectric constant κ. No formation energy or thermal conductivity was compared.", "properties": {"density": {"bar": "met", "least_change_taken_as_resolved": "10%"}, "Young's modulus": {"bar": "missed, with an error in a change of 20%, against a bar of 13% and 44% for predicting no change", "least_change_taken_as_resolved": "22%"}, "refractive index": {"bar": "missed, with an error in a change of 11%, against a bar of 3.5% and 22% for predicting no change", "least_change_taken_as_resolved": "13%"}, "mean bond length": {"bar": "missed, with an error in a change of 2.7% among films, against a bar of 2% and 22% for predicting no change", "least_change_taken_as_resolved": "4%"}, "mean coordination number": {"bar": "missed, with an error in a change of 13% (15% among films), against a bar of 10% and 69% for predicting no change", "least_change_taken_as_resolved": "17%"}}, "failed": {"Tauc gap, between like materials": "an error in a change of 29%, against a bar of 9% and 24% for predicting no change"}}, "atoms_in_the_cell": {"As": 16, "Si": 22, "Te": 58}, "density_g_per_cm3": 4.764, "youngs_modulus_gpa": 19.472, "mean_coordination": 2.646, "mean_bond_length_angstrom": 2.571, "formation_energy_ev_per_atom": 0.052, "refractive_index": 3.529, "tauc_gap_ev": 0.846, "bulk_modulus_gpa": 15.133, "shear_modulus_gpa": 7.573, "hse06_gap_between_levels_at_gamma_ev": 0.991, "failures": ["It gave no response to a field. The electrons didn't reach self-consistency."], "structure_from_the_learned_potential": {"cubic_cell_side_angstrom": 14.684, "positions_angstrom": {"As": [[11.226, 4.304, 1.502], [12.826, 12.574, 1.799], [9.941, 14.037, 4.476], [13.872, 5.603, 13.951], [6.281, 5.428, 13.145], [3.017, 7.165, 13.555], [10.728, 11.991, 12.198], [6.504, 6.313, 4.777], [9.488, 3.845, 4.948], [1.283, 7.273, 2.331], [10.442, 1.271, 7.11], [8.355, 5.633, 14.417], [7.513, 4.283, 1.598], [5.22, 11.928, 4.456], [12.553, 9.063, 9.866], [7.375, 4.389, 6.133]], "Si": [[10.774, 13.867, 8.158], [4.336, 9.061, 6.401], [10.697, 9.888, 11.152], [13.771, 2.145, 6.937], [3.753, 11.638, 11.546], [8.6, 2.347, 0.7], [3.42, 0.162, 7.351], [10.865, 8.925, 8.188], [5.778, 0.486, 2.857], [0.807, 2.083, 14.061], [0.156, 0.151, 7.536], [9.391, 4.984, 2.858], [0.003, 13.296, 12.636], [5.951, 2.641, 5.303], [7.832, 7.611, 0.878], [0.149, 5.361, 1.444], [6.612, 3.058, 12.697], [9.103, 12.435, 2.79], [7.088, 0.614, 0.942], [3.842, 10.769, 7.94], [1.334, 5.585, 12.908], [1.432, 8.37, 0.181]], "Te": [[10.178, 7.948, 12.676], [12.574, 6.43, 10.062], [1.723, 14.319, 5.547], [2.211, 10.769, 0.559], [13.5, 0.368, 11.249], [9.616, 14.084, 10.385], [3.575, 9.91, 4.175], [12.951, 11.647, 13.582], [13.119, 1.732, 4.513], [0.694, 4.019, 6.761], [14.114, 8.281, 5.94], [3.925, 5.963, 1.073], [14.62, 10.895, 2.81], [5.304, 1.206, 13.924], [2.705, 7.191, 6.934], [8.283, 1.386, 8.593], [8.971, 10.197, 9.273], [4.342, 9.633, 10.109], [1.505, 11.399, 7.247], [4.651, 11.024, 13.783], [12.628, 13.597, 4.526], [1.3, 3.108, 1.643], [0.829, 6.34, 10.532], [4.348, 2.471, 7.226], [12.041, 2.613, 8.689], [9.049, 2.432, 12.891], [13.222, 13.042, 8.477], [13.898, 8.253, 13.68], [10.916, 10.825, 2.128], [13.039, 5.072, 3.255], [8.196, 9.462, 13.935], [5.16, 13.604, 10.795], [5.142, 5.243, 9.661], [2.427, 3.315, 12.517], [13.109, 2.185, 13.354], [8.498, 13.271, 0.476], [5.235, 12.989, 7.937], [9.465, 7.513, 2.849], [5.572, 2.607, 10.457], [7.02, 0.324, 5.061], [1.518, 14.343, 14.387], [10.726, 1.725, 1.859], [13.428, 8.282, 2.859], [4.021, 5.587, 4.857], [11.763, 9.846, 6.027], [7.484, 10.691, 3.675], [9.439, 12.383, 6.55], [1.237, 11.587, 11.244], [11.17, 5.621, 5.972], [0.8, 9.011, 8.419], [5.532, 8.142, 1.778], [4.593, 2.683, 3.185], [9.857, 6.552, 8.26], [4.153, 13.285, 2.491], [1.317, 3.594, 9.528], [1.902, 0.451, 9.379], [7.357, 6.295, 10.908], [6.651, 8.151, 6.715]]}}, "structure_relaxed_by_dft": {"cubic_cell_side_angstrom": 14.756, "positions_angstrom": {"As": [[11.268, 4.484, 1.599], [12.865, 12.595, 1.574], [10.035, 14.119, 4.564], [13.926, 5.57, 14.023], [6.318, 5.661, 13.243], [3.04, 7.095, 13.536], [10.791, 12.044, 12.253], [6.469, 6.231, 4.792], [9.477, 3.809, 4.982], [1.371, 7.274, 2.274], [10.477, 1.347, 7.227], [8.39, 5.788, 14.556], [7.552, 4.372, 1.636], [5.315, 12.119, 4.309], [12.568, 9.058, 9.958], [7.405, 4.377, 6.239]], "Si": [[10.844, 13.965, 8.209], [4.246, 9.117, 6.325], [10.717, 9.926, 11.253], [13.854, 2.111, 7.079], [3.811, 11.735, 11.611], [8.704, 2.494, 0.72], [3.524, 14.712, 7.383], [10.908, 9.012, 8.236], [5.912, 0.542, 2.806], [0.725, 2.039, 14.153], [0.205, 0.138, 7.659], [9.396, 5.074, 2.955], [0.027, 13.315, 12.673], [6.004, 2.591, 5.399], [7.846, 7.734, 1.012], [0.134, 5.372, 1.456], [6.627, 3.267, 12.836], [9.206, 12.554, 2.824], [7.256, 0.722, 0.941], [3.801, 10.822, 7.882], [1.314, 5.519, 12.964], [1.485, 8.335, 0.105]], "Te": [[10.17, 7.997, 12.792], [12.551, 6.407, 10.011], [1.7, 14.342, 5.638], [2.358, 10.703, 0.448], [13.579, 0.281, 11.224], [9.671, 14.175, 10.444], [3.575, 10.166, 4.138], [13.012, 11.641, 13.645], [13.128, 1.757, 4.654], [0.745, 3.962, 6.846], [14.09, 8.347, 5.914], [3.937, 5.935, 1.022], [14.74, 11.057, 2.628], [5.392, 1.422, 14.155], [2.618, 7.215, 6.796], [8.333, 1.392, 8.727], [9.003, 10.233, 9.36], [4.268, 9.714, 10.074], [1.417, 11.42, 7.241], [4.707, 10.573, 13.684], [12.705, 13.752, 4.54], [1.173, 3.051, 1.686], [0.749, 6.26, 10.557], [4.43, 2.305, 7.342], [12.137, 2.601, 8.862], [9.084, 2.651, 12.96], [13.278, 13.109, 8.552], [13.968, 8.183, 13.735], [10.992, 10.883, 2.179], [13.105, 5.263, 3.296], [8.38, 9.618, 14.191], [4.897, 13.829, 11.08], [5.169, 5.371, 9.791], [2.391, 3.225, 12.621], [13.127, 2.1, 13.36], [8.776, 13.502, 0.506], [5.288, 12.847, 7.516], [9.404, 7.605, 3.06], [5.591, 2.731, 10.601], [7.073, 0.292, 5.057], [1.47, 14.391, 14.467], [10.835, 1.875, 1.882], [13.597, 8.412, 2.79], [3.963, 5.532, 4.824], [11.761, 9.977, 6.081], [7.604, 10.763, 3.615], [9.47, 12.474, 6.603], [1.262, 11.527, 11.4], [11.264, 5.465, 6.069], [0.746, 9.003, 8.421], [5.483, 8.129, 1.878], [4.706, 2.717, 3.24], [9.915, 6.617, 8.217], [4.314, 13.443, 2.233], [1.332, 3.532, 9.584], [2.058, 0.226, 9.473], [7.437, 6.401, 10.972], [6.555, 8.167, 6.631]]}}, "run_times": ["melt and quench on a learned NEP in LAMMPS, and an anneal on PET-MAD-S 1.6, 6 runs (96 to 104 atoms): 950 to 1,128 s each on 4 vCPUs (AMD EPYC).", "r²SCAN+rVV10 relaxation in VASP, 6 runs (96 to 104 atoms): 577 to 1,228 s each on 16 vCPUs (AMD EPYC, Intel Xeon).", "a step, with no result, 4 runs: 201 to 9,457 s each on 16 vCPUs (AMD EPYC).", "r²SCAN+rVV10 elastic constants in VASP, 6 runs (96 to 104 atoms): 815 to 1,441 s each on 16 vCPUs (AMD EPYC, Intel Xeon).", "HSE06 levels in VASP, 4 runs (96 to 104 atoms): 141 to 265 s each on 16 vCPUs (AMD EPYC, Intel Xeon).", "r²SCAN optical spectrum in VASP, 4 runs (96 to 104 atoms): 515 to 1,020 s each on 16 vCPUs (AMD EPYC, Intel Xeon)."]}